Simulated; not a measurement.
{"material": "amorphous AlTaO₄ on InGaSb₂", "family": "amorphous insulators on silicon, germanium and other cubic channels", "design": {"channel": "InGaSb2", "host": "Ta", "guest": "Al", "share": 0.5, "nitrogen": 0}, "what": "one periodic stack of amorphous AlTaO₄ and InGaSb₂(001), with two interfaces", "formula": "Al29Ga24In24Ta29O128Sb40", "method": "A stack is periodic, with two abrupt interfaces on InGaSb₂(001), and has no native oxide, interlayer, hydrogen or fixed charge. Both of the channel's faces end in Ga and In. The insulator has just enough extra anions to take the electrons of the faces' cut bonds. The channel is an unstrained, ordered cell of eight atoms, and not a random alloy. The insulator was melted and quenched between the faces by the learned potential PET-MAD, with every mass set to 25 u, under restraints that keep the channel whole, its back bonds free of anions, the anions apart and the film unpolarised. Then r²SCAN relaxed it for up to about eight steps at one k-point, with the channel's inner planes held, and lined up the two sides by the potentials at their atoms. The insulator's edges are medians over 6 cells of the glass alone, which PET-MAD quenched and r²SCAN relaxed. They are from PBE0 with 1/ε∞ of exact exchange, in one snapshot of PET-MAD's zero-point and 300 K vibrations. The channel's edges are HSE06's at r²SCAN's lattice, with the valence edge raised as spin–orbit coupling raises r²SCAN's. The code is our DFT code, but for the channel's lattice and spin–orbit shift and the glass's ε∞, which are VASP's.", "check_against_measurements": {"summary": "This method failed its check, against internal photoemission from one group on 12 channels and photoemission from seven groups on silicon. Between channels, a change in the insulator's conduction edge over the channel's valence edge was 0.68 eV off (root mean square), where 0.5 was allowed and predicting no change gives 0.70. A change of insulator was 0.69 eV off for electrons, against 0.64, and 0.87 for holes, against 0.92. Without silica, both were about twice as far off as predicting no change. Against internal photoemission, the conduction edges of insulators other than silica lay 0.5 eV too low on silicon, on average, and 0.5 eV too high on germanium. Barriers for holes were 0.7 eV too high on average, and Al₂O₃'s and HfO₂'s on silicon 0.9 to 2.3 eV too high. Nine of the alloy channels weren't compared, SiGe among them. The channel's gap, which the barrier for electrons subtracts, is unchecked, as are the density, the permittivity and the bonds.", "properties": {}}, "caveats": ["The potential feels no long-range field, and it sets where the ions near the interface end up, and so the interface's dipole. Melting eight pairs again in r²SCAN moved their mean barriers by up to 0.7 eV, and the standard errors leave that out.", "A stack has a gap if r²SCAN gives it over 0.3 eV at its one k-point. The others are averaged in, and the mean is unsound if they are the majority.", "By our own rule, a cell is partly crystallised if its cations' strongest Bragg peak is over half a perfect crystal's. Glassy ones have 0.15 to 0.4 of it, and some lie between.", "The hybrid's gaps of these glasses can miss those of real films by about 2 eV either way. Silica's is 9.9 eV against a measured 8.9 (Afanas'ev and Stesmans, 2000)."], "caution": "Some of these results are doubtful; see the notes after them.", "this_stack": {"electron_barrier_ev": 2.18, "hole_barrier_ev": 4.062, "r2scan_gap_at_one_k_point_ev": 1.022}, "mean_of_all_stacks": {"electron_barrier_ev": 2.535, "hole_barrier_ev": 3.706, "percent_with_a_gap": 100.0}, "partly_crystallised": false, "strongest_bragg_peak_of_the_cations": 0.192, "mean_atom_of_the_channel_faces": {"bonds_to_insulator_anions": 2.25, "bonds_to_insulator_cations": 0.188, "bonds_along_the_face": 0.0, "share_with_under_four_bonds": 0.0}, "largest_force_left_ev_angstrom": 0.724, "quench_ps": 13.8, "structure_from_learned_potential": {"lattice_angstrom": [[12.697, 0.0, 0.0], [0.0, 12.697, 0.0], [0.0, 0.0, 33.869]], "sites_fractional": [["Ga", 0.9973, 0.0575, 0.4779], ["In", 0.2448, 0.2576, 0.4627], ["Ga", 0.9831, 0.5205, 0.4614], ["In", 0.2338, 0.7407, 0.4627], ["Ga", 0.4501, 0.9483, 0.4648], ["In", 0.7946, 0.2831, 0.463], ["Ga", 0.478, 0.4615, 0.4631], ["In", 0.7318, 0.724, 0.4826], ["Sb", 0.104, 0.3821, 0.4197], ["Sb", 0.372, 0.1145, 0.421], ["Sb", 0.0942, 0.8843, 0.4281], ["Sb", 0.3839, 0.6186, 0.4206], ["Sb", 0.616, 0.3592, 0.4199], ["Sb", 0.8871, 0.1286, 0.4173], ["Sb", 0.6106, 0.8594, 0.426], ["Sb", 0.8649, 0.6445, 0.4193], ["Ga", 0.0038, 0.2535, 0.3723], ["In", 0.2363, 0.9896, 0.3761], ["Ga", 0.9973, 0.7556, 0.3758], ["In", 0.2483, 0.4984, 0.3747], ["Ga", 0.4929, 0.2397, 0.3744], ["In", 0.7382, 0.9897, 0.3771], ["Ga", 0.4988, 0.748, 0.3751], ["In", 0.7459, 0.4993, 0.3755], ["Sb", 0.1164, 0.125, 0.328], ["Sb", 0.3836, 0.375, 0.328], ["Sb", 0.1164, 0.625, 0.328], ["Sb", 0.3836, 0.875, 0.328], ["Sb", 0.6164, 0.125, 0.328], ["Sb", 0.8836, 0.375, 0.328], ["Sb", 0.6164, 0.625, 0.328], ["Sb", 0.8836, 0.875, 0.328], ["Ga", 0.0, 0.0, 0.2812], ["In", 0.25, 0.25, 0.2812], ["Ga", 0.0, 0.5, 0.2812], ["In", 0.25, 0.75, 0.2812], ["Ga", 0.5, 0.0, 0.2812], ["In", 0.75, 0.25, 0.2812], ["Ga", 0.5, 0.5, 0.2812], ["In", 0.75, 0.75, 0.2812], ["Sb", 0.1164, 0.375, 0.2343], ["Sb", 0.3836, 0.125, 0.2343], ["Sb", 0.1164, 0.875, 0.2343], ["Sb", 0.3836, 0.625, 0.2343], ["Sb", 0.6164, 0.375, 0.2343], ["Sb", 0.8836, 0.125, 0.2343], ["Sb", 0.6164, 0.875, 0.2343], ["Sb", 0.8836, 0.625, 0.2343], ["Ga", 0.0, 0.25, 0.1875], ["In", 0.25, 0.0, 0.1875], ["Ga", 0.0, 0.75, 0.1875], ["In", 0.25, 0.5, 0.1875], ["Ga", 0.5, 0.25, 0.1875], ["In", 0.75, 0.0, 0.1875], ["Ga", 0.5, 0.75, 0.1875], ["In", 0.75, 0.5, 0.1875], ["Sb", 0.1164, 0.125, 0.1406], ["Sb", 0.3836, 0.375, 0.1406], ["Sb", 0.1164, 0.625, 0.1406], ["Sb", 0.3836, 0.875, 0.1406], ["Sb", 0.6164, 0.125, 0.1406], ["Sb", 0.8836, 0.375, 0.1406], ["Sb", 0.6164, 0.625, 0.1406], ["Sb", 0.8836, 0.875, 0.1406], ["Ga", 0.0108, 0.9934, 0.0923], ["In", 0.2443, 0.2522, 0.0957], ["Ga", 0.0046, 0.4984, 0.095], ["In", 0.2458, 0.7554, 0.0905], ["Ga", 0.5073, 0.9948, 0.0953], ["In", 0.7509, 0.2482, 0.0939], ["Ga", 0.5045, 0.5001, 0.0913], ["In", 0.7568, 0.7415, 0.0948], ["Sb", 0.1238, 0.3808, 0.0464], ["Sb", 0.3667, 0.1062, 0.0556], ["Sb", 0.1378, 0.8977, 0.041], ["Sb", 0.3901, 0.631, 0.044], ["Sb", 0.614, 0.364, 0.0458], ["Sb", 0.8992, 0.1362, 0.0488], ["Sb", 0.6301, 0.8728, 0.0498], ["Sb", 0.8944, 0.6222, 0.0493], ["Ga", 0.9884, 0.2814, 0.0001], ["In", 0.3377, 0.0165, 0.9793], ["Ga", 0.0321, 0.7429, 0.0087], ["In", 0.2705, 0.4887, 0.9985], ["Ga", 0.4542, 0.2491, 0.0109], ["In", 0.7773, 0.9949, 0.008], ["Ga", 0.5025, 0.7717, 0.0007], ["In", 0.77, 0.4812, 0.0067], ["O", 0.2804, 0.0432, 0.6514], ["Al", 0.0621, 0.8032, 0.7073], ["O", 0.5583, 0.2879, 0.9362], ["Ta", 0.2938, 0.7322, 0.8757], ["O", 0.8265, 0.6671, 0.6001], ["O", 0.1978, 0.2299, 0.6903], ["O", 0.7858, 0.4971, 0.6937], ["Al", 0.0139, 0.9046, 0.8418], ["O", 0.4467, 0.1482, 0.9698], ["O", 0.8918, 0.0699, 0.5173], ["Ta", 0.8318, 0.5938, 0.7861], ["Ta", 0.3051, 0.4314, 0.5317], ["O", 0.2023, 0.5059, 0.9427], ["Al", 0.1444, 0.1629, 0.9246], ["Al", 0.3139, 0.6892, 0.6628], ["O", 0.037, 0.7238, 0.6684], ["O", 0.5206, 0.9282, 0.7892], ["O", 0.9818, 0.5308, 0.9247], ["Al", 0.1164, 0.2041, 0.8478], ["O", 0.4033, 0.376, 0.5641], ["O", 0.7848, 0.7697, 0.6734], ["O", 0.5371, 0.5148, 0.9414], ["O", 0.0828, 0.2892, 0.7524], ["Ta", 0.5769, 0.9644, 0.675], ["O", 0.3303, 0.8218, 0.9168], ["O", 0.279, 0.0776, 0.7353], ["O", 0.4239, 0.2026, 0.8771], ["O", 0.4953, 0.0429, 0.5032], ["Ta", 0.2914, 0.9425, 0.7021], ["O", 0.5655, 0.0849, 0.6425], ["O", 0.575, 0.6976, 0.5001], ["O", 0.1276, 0.7279, 0.7467], ["Al", 0.202, 0.8111, 0.7811], ["O", 0.0534, 0.0921, 0.7409], ["O", 0.4337, 0.9195, 0.6131], ["O", 0.2113, 0.6356, 0.6317], ["Ta", 0.2809, 0.2666, 0.6468], ["O", 0.3031, 0.3013, 0.7641], ["Al", 0.6971, 0.1372, 0.8459], ["Al", 0.0094, 0.0077, 0.698], ["Ta", 0.55, 0.1238, 0.5427], ["O", 0.5301, 0.5052, 0.8393], ["Al", 0.4862, 0.7922, 0.6071], ["Al", 0.1711, 0.5912, 0.7368], ["O", 0.365, 0.6081, 0.8776], ["Ta", 0.7732, 0.7644, 0.8594], ["O", 0.9321, 0.5613, 0.7456], ["O", 0.3906, 0.4004, 0.9038], ["Ta", 0.6456, 0.6104, 0.942], ["O", 0.7027, 0.6719, 0.8938], ["O", 0.7766, 0.9678, 0.7671], ["O", 0.8079, 0.2811, 0.5246], ["O", 0.9791, 0.0129, 0.646], ["Ta", 0.337, 0.0191, 0.6005], ["Ta", 0.8291, 0.0909, 0.6478], ["Ta", 0.7526, 0.9976, 0.9168], ["O", 0.03, 0.2987, 0.832], ["O", 0.047, 0.6563, 0.5816], ["O", 0.4333, 0.1182, 0.5788], ["O", 0.2098, 0.2427, 0.885], ["Al", 0.0438, 0.9553, 0.6022], ["O", 0.5759, 0.2966, 0.6034], ["O", 0.5044, 0.4828, 0.6583], ["O", 0.2198, 0.2956, 0.5243], ["O", 0.8909, 0.8503, 0.827], ["O", 0.7624, 0.5028, 0.9404], ["O", 0.6293, 0.8984, 0.9032], ["O", 0.7751, 0.592, 0.516], ["Al", 0.5525, 0.3876, 0.5575], ["Al", 0.4748, 0.3939, 0.9443], ["O", 0.0948, 0.5157, 0.7004], ["Al", 0.951, 0.8616, 0.9285], ["O", 0.5446, 0.7362, 0.9473], ["Al", 0.9355, 0.5838, 0.5964], ["O", 0.9162, 0.4773, 0.5655], ["O", 0.7365, 0.2016, 0.6524], ["O", 0.5917, 0.7093, 0.5873], ["O", 0.35, 0.3947, 0.4771], ["O", 0.1292, 0.8546, 0.6107], ["O", 0.4428, 0.9487, 0.6956], ["O", 0.6676, 0.8056, 0.8262], ["O", 0.6763, 0.0343, 0.9613], ["Ta", 0.6241, 0.0094, 0.7656], ["O", 0.6528, 0.6106, 0.6492], ["O", 0.422, 0.2468, 0.6589], ["Ta", 0.1307, 0.1858, 0.5525], ["O", 0.7485, 0.983, 0.667], ["Al", 0.8833, 0.4362, 0.9309], ["Ta", 0.9341, 0.4912, 0.6941], ["Al", 0.8771, 0.1831, 0.5491], ["O", 0.9022, 0.3344, 0.894], ["O", 0.2466, 0.4075, 0.6455], ["O", 0.0361, 0.8965, 0.8907], ["O", 0.696, 0.5521, 0.7896], ["O", 0.0001, 0.751, 0.9536], ["O", 0.1249, 0.6348, 0.9935], ["O", 0.4191, 0.4897, 0.7714], ["O", 0.2098, 0.7325, 0.5258], ["Al", 0.3019, 0.4303, 0.7854], ["O", 0.3249, 0.3982, 0.8361], ["O", 0.193, 0.505, 0.5543], ["O", 0.8731, 0.4618, 0.8141], ["O", 0.523, 0.5258, 0.5804], ["O", 0.9409, 0.9181, 0.5704], ["O", 0.8569, 0.6578, 0.8352], ["O", 0.4413, 0.8883, 0.9756], ["Al", 0.1958, 0.5251, 0.6638], ["O", 0.4973, 0.6988, 0.7927], ["O", 0.112, 0.1293, 0.4996], ["O", 0.1264, 0.9287, 0.7021], ["Ta", 0.8867, 0.3278, 0.832], ["O", 0.9571, 0.5251, 0.6423], ["O", 0.9693, 0.0323, 0.8168], ["O", 0.2851, 0.8175, 0.6731], ["Ta", 0.5106, 0.1553, 0.917], ["O", 0.5902, 0.8369, 0.6446], ["O", 0.2363, 0.2132, 0.598], ["Al", 0.1272, 0.6219, 0.5392], ["O", 0.1136, 0.0597, 0.5791], ["O", 0.7693, 0.0193, 0.8517], ["O", 0.9357, 0.3416, 0.6982], ["O", 0.9053, 0.1213, 0.6987], ["O", 0.6789, 0.6338, 0.9935], ["O", 0.4338, 0.6866, 0.6374], ["O", 0.8755, 0.255, 0.778], ["O", 0.5942, 0.0781, 0.7193], ["O", 0.4172, 0.7559, 0.5606], ["O", 0.0463, 0.1395, 0.886], ["Ta", 0.4867, 0.8664, 0.9164], ["O", 0.786, 0.8609, 0.511], ["O", 0.8686, 0.9472, 0.9577], ["O", 0.6901, 0.4216, 0.5608], ["O", 0.7443, 0.8703, 0.5929], ["O", 0.3676, 0.5742, 0.5206], ["Ta", 0.8082, 0.952, 0.5517], ["Ta", 0.7921, 0.8393, 0.7209], ["Ta", 0.8058, 0.4558, 0.5316], ["Ta", 0.2116, 0.2022, 0.7469], ["O", 0.1654, 0.1399, 0.8047], ["Ta", 0.6302, 0.4884, 0.6875], ["O", 0.5433, 0.4833, 0.5109], ["O", 0.0672, 0.594, 0.4941], ["O", 0.8377, 0.1212, 0.9155], ["O", 0.7634, 0.255, 0.8433], ["Al", 0.5285, 0.8142, 0.8181], ["O", 0.1111, 0.9049, 0.8018], ["O", 0.2177, 0.0764, 0.9491], ["O", 0.8899, 0.3725, 0.9779], ["O", 0.4582, 0.8096, 0.8629], ["O", 0.3519, 0.8572, 0.4869], ["O", 0.5612, 0.2604, 0.5266], ["O", 0.6797, 0.056, 0.5498], ["O", 0.2014, 0.5164, 0.7765], ["Ta", 0.0998, 0.6091, 0.9385], ["O", 0.6212, 0.3379, 0.6908], ["Al", 0.5274, 0.5867, 0.6261], ["O", 0.1609, 0.6858, 0.8957], ["Al", 0.4114, 0.4872, 0.8635], ["Al", 0.3304, 0.3025, 0.8746], ["O", 0.6466, 0.8828, 0.7221], ["O", 0.2835, 0.9437, 0.5585], ["O", 0.2762, 0.5973, 0.7], ["O", 0.8276, 0.8509, 0.9006], ["O", 0.0009, 0.2417, 0.5608], ["Al", 0.104, 0.7273, 0.6232], ["O", 0.8043, 0.7293, 0.7562], ["O", 0.9405, 0.8885, 0.7181], ["O", 0.3952, 0.3692, 0.9861], ["Ta", 0.9581, 0.2328, 0.7348], ["Ta", 0.5004, 0.6256, 0.5377], ["O", 0.4498, 0.0097, 0.9145], ["Al", 0.9415, 0.2048, 0.9123], ["O", 0.8756, 0.4264, 0.4787], ["O", 0.0363, 0.2249, 0.9517], ["Ta", 0.5796, 0.2374, 0.6511], ["Al", 0.8431, 0.9743, 0.8125], ["O", 0.6365, 0.1133, 0.8915], ["O", 0.2561, 0.762, 0.8238], ["O", 0.2903, 0.8748, 0.7511], ["Ta", 0.5368, 0.5612, 0.7875], ["O", 0.8432, 0.1049, 0.5917], ["Ta", 0.7183, 0.7423, 0.6214], ["Al", 0.0832, 0.0366, 0.7877], ["O", 0.5827, 0.5538, 0.7313], ["O", 0.6329, 0.1186, 0.8014], ["Al", 0.3131, 0.8228, 0.5362]]}, "structure_after_r2scan": {"lattice_angstrom": [[12.697, 0.0, 0.0], [0.0, 12.697, 0.0], [0.0, 0.0, 33.869]], "sites_fractional": [["Ga", 0.0032, 0.0418, 0.4773], ["In", 0.2581, 0.258, 0.4629], ["Ga", 0.9895, 0.5096, 0.4598], ["In", 0.2415, 0.7361, 0.459], ["Ga", 0.4627, 0.9463, 0.4708], ["In", 0.7982, 0.2755, 0.4615], ["Ga", 0.4864, 0.451, 0.4689], ["In", 0.7433, 0.7061, 0.4822], ["Sb", 0.1122, 0.3742, 0.4198], ["Sb", 0.3829, 0.1097, 0.4246], ["Sb", 0.0974, 0.8791, 0.4288], ["Sb", 0.3928, 0.6094, 0.4229], ["Sb", 0.6192, 0.3553, 0.4217], ["Sb", 0.8941, 0.1229, 0.4172], ["Sb", 0.617, 0.8534, 0.4294], ["Sb", 0.8719, 0.6358, 0.4184], ["Ga", 0.0042, 0.2521, 0.3717], ["In", 0.2402, 0.9935, 0.3775], ["Ga", 0.9973, 0.7545, 0.3749], ["In", 0.251, 0.4991, 0.3749], ["Ga", 0.4939, 0.2391, 0.3748], ["In", 0.7379, 0.9876, 0.3783], ["Ga", 0.5012, 0.7483, 0.3764], ["In", 0.7443, 0.497, 0.3754], ["Sb", 0.1164, 0.125, 0.328], ["Sb", 0.3836, 0.375, 0.328], ["Sb", 0.1164, 0.625, 0.328], ["Sb", 0.3836, 0.875, 0.328], ["Sb", 0.6164, 0.125, 0.328], ["Sb", 0.8836, 0.375, 0.328], ["Sb", 0.6164, 0.625, 0.328], ["Sb", 0.8836, 0.875, 0.328], ["Ga", 0.0, 0.0, 0.2812], ["In", 0.25, 0.25, 0.2812], ["Ga", 0.0, 0.5, 0.2812], ["In", 0.25, 0.75, 0.2812], ["Ga", 0.5, 0.0, 0.2812], ["In", 0.75, 0.25, 0.2812], ["Ga", 0.5, 0.5, 0.2812], ["In", 0.75, 0.75, 0.2812], ["Sb", 0.1164, 0.375, 0.2343], ["Sb", 0.3836, 0.125, 0.2343], ["Sb", 0.1164, 0.875, 0.2343], ["Sb", 0.3836, 0.625, 0.2343], ["Sb", 0.6164, 0.375, 0.2343], ["Sb", 0.8836, 0.125, 0.2343], ["Sb", 0.6164, 0.875, 0.2343], ["Sb", 0.8836, 0.625, 0.2343], ["Ga", 0.0, 0.25, 0.1875], ["In", 0.25, 0.0, 0.1875], ["Ga", 0.0, 0.75, 0.1875], ["In", 0.25, 0.5, 0.1875], ["Ga", 0.5, 0.25, 0.1875], ["In", 0.75, 0.0, 0.1875], ["Ga", 0.5, 0.75, 0.1875], ["In", 0.75, 0.5, 0.1875], ["Sb", 0.1164, 0.125, 0.1406], ["Sb", 0.3836, 0.375, 0.1406], ["Sb", 0.1164, 0.625, 0.1406], ["Sb", 0.3836, 0.875, 0.1406], ["Sb", 0.6164, 0.125, 0.1406], ["Sb", 0.8836, 0.375, 0.1406], ["Sb", 0.6164, 0.625, 0.1406], ["Sb", 0.8836, 0.875, 0.1406], ["Ga", 0.0063, 0.9971, 0.0912], ["In", 0.2404, 0.2551, 0.0949], ["Ga", 0.0012, 0.5028, 0.0939], ["In", 0.242, 0.759, 0.0891], ["Ga", 0.5014, 0.9999, 0.0942], ["In", 0.7515, 0.2488, 0.0931], ["Ga", 0.5014, 0.5048, 0.0912], ["In", 0.7514, 0.7482, 0.0931], ["Sb", 0.1205, 0.384, 0.0442], ["Sb", 0.3583, 0.106, 0.0532], ["Sb", 0.1316, 0.9026, 0.0392], ["Sb", 0.3909, 0.6366, 0.0415], ["Sb", 0.6153, 0.3713, 0.0459], ["Sb", 0.8933, 0.1373, 0.0433], ["Sb", 0.6272, 0.8837, 0.0457], ["Sb", 0.8887, 0.6258, 0.0473], ["Ga", 0.9859, 0.285, 0.9963], ["In", 0.3497, 0.0311, 0.9732], ["Ga", 0.0165, 0.7538, 0.0053], ["In", 0.2752, 0.4871, 0.9982], ["Ga", 0.4583, 0.2559, 0.0137], ["In", 0.754, 0.0172, 0.9983], ["Ga", 0.5052, 0.7753, 0.9967], ["In", 0.7678, 0.4859, 0.0028], ["O", 0.2742, 0.022, 0.6535], ["Al", 0.0639, 0.7978, 0.7064], ["O", 0.5731, 0.3, 0.936], ["Ta", 0.2896, 0.7401, 0.8748], ["O", 0.8408, 0.6305, 0.606], ["O", 0.2338, 0.2422, 0.6857], ["O", 0.8011, 0.4781, 0.6791], ["Al", 0.0085, 0.9146, 0.8367], ["O", 0.4681, 0.156, 0.9729], ["O", 0.892, 0.0561, 0.5152], ["Ta", 0.8323, 0.6056, 0.7833], ["Ta", 0.3127, 0.4194, 0.5391], ["O", 0.2009, 0.5125, 0.9435], ["Al", 0.1502, 0.1797, 0.9202], ["Al", 0.3196, 0.6834, 0.6618], ["O", 0.0435, 0.7199, 0.6663], ["O", 0.5278, 0.9381, 0.781], ["O", 0.9812, 0.5341, 0.9234], ["Al", 0.1246, 0.2216, 0.8429], ["O", 0.3913, 0.3581, 0.5783], ["O", 0.7938, 0.7619, 0.6714], ["O", 0.5414, 0.5249, 0.9407], ["O", 0.0984, 0.2865, 0.7467], ["Ta", 0.5699, 0.958, 0.6612], ["O", 0.3273, 0.8394, 0.9123], ["O", 0.2878, 0.0762, 0.7341], ["O", 0.437, 0.2097, 0.8827], ["O", 0.4963, 0.0213, 0.5161], ["Ta", 0.2991, 0.937, 0.7029], ["O", 0.5768, 0.079, 0.6247], ["O", 0.5903, 0.6614, 0.5014], ["O", 0.1285, 0.7261, 0.7469], ["Al", 0.2001, 0.8148, 0.7804], ["O", 0.0679, 0.0924, 0.7365], ["O", 0.4478, 0.9111, 0.6163], ["O", 0.2165, 0.6377, 0.63], ["Ta", 0.3037, 0.2912, 0.6394], ["O", 0.3217, 0.3039, 0.7623], ["Al", 0.6904, 0.1471, 0.8337], ["Al", 0.0203, 0.0044, 0.6965], ["Ta", 0.5508, 0.0902, 0.5596], ["O", 0.5353, 0.5237, 0.8413], ["Al", 0.4979, 0.779, 0.606], ["Al", 0.1821, 0.591, 0.7387], ["O", 0.3647, 0.6178, 0.8778], ["Ta", 0.7782, 0.7625, 0.8495], ["O", 0.916, 0.5623, 0.7378], ["O", 0.3971, 0.4093, 0.9044], ["Ta", 0.651, 0.6201, 0.937], ["O", 0.7167, 0.6785, 0.8889], ["O", 0.7711, 0.977, 0.7583], ["O", 0.8197, 0.2698, 0.5229], ["O", 0.9952, 0.0149, 0.6441], ["Ta", 0.3163, 0.9912, 0.6011], ["Ta", 0.8393, 0.084, 0.6459], ["Ta", 0.7478, 0.0119, 0.9043], ["O", 0.0322, 0.3126, 0.8273], ["O", 0.0561, 0.6545, 0.5789], ["O", 0.3997, 0.0989, 0.5821], ["O", 0.2178, 0.258, 0.8806], ["Al", 0.06, 0.9561, 0.6017], ["O", 0.5959, 0.3081, 0.6154], ["O", 0.5124, 0.4817, 0.6724], ["O", 0.2277, 0.2806, 0.5251], ["O", 0.8889, 0.8609, 0.8182], ["O", 0.7616, 0.5068, 0.9361], ["O", 0.6251, 0.915, 0.9001], ["O", 0.7895, 0.5789, 0.5189], ["Al", 0.5735, 0.3693, 0.5665], ["Al", 0.4834, 0.4015, 0.9444], ["O", 0.0987, 0.5131, 0.7064], ["Al", 0.9344, 0.8682, 0.9226], ["O", 0.5468, 0.7459, 0.9419], ["Al", 0.9589, 0.5654, 0.5959], ["O", 0.9375, 0.4599, 0.565], ["O", 0.7481, 0.1932, 0.654], ["O", 0.6059, 0.6881, 0.5873], ["O", 0.3599, 0.3851, 0.4845], ["O", 0.1438, 0.8547, 0.612], ["O", 0.4518, 0.9516, 0.6937], ["O", 0.6683, 0.8241, 0.8241], ["O", 0.6671, 0.0736, 0.9486], ["Ta", 0.6194, 0.0187, 0.7516], ["O", 0.657, 0.602, 0.654], ["O", 0.4376, 0.2409, 0.6577], ["Ta", 0.1427, 0.1758, 0.5526], ["O", 0.7549, 0.9747, 0.6609], ["Al", 0.8818, 0.44, 0.9275], ["Ta", 0.9464, 0.4862, 0.6901], ["Al", 0.8838, 0.1686, 0.547], ["O", 0.9003, 0.342, 0.8887], ["O", 0.2535, 0.4256, 0.6455], ["O", 0.0237, 0.9066, 0.8862], ["O", 0.7012, 0.6181, 0.8068], ["O", 0.9835, 0.7631, 0.9507], ["O", 0.1136, 0.6478, 0.9919], ["O", 0.4452, 0.4941, 0.7687], ["O", 0.2262, 0.7109, 0.522], ["Al", 0.328, 0.4328, 0.7835], ["O", 0.3478, 0.4018, 0.8346], ["O", 0.1908, 0.4902, 0.5527], ["O", 0.8549, 0.4645, 0.8062], ["O", 0.5364, 0.5028, 0.5888], ["O", 0.9592, 0.9222, 0.5694], ["O", 0.8926, 0.6693, 0.8264], ["O", 0.4411, 0.8914, 0.9725], ["Al", 0.1805, 0.5321, 0.6631], ["O", 0.5026, 0.71, 0.7887], ["O", 0.1157, 0.1087, 0.5028], ["O", 0.1332, 0.9194, 0.7028], ["Ta", 0.8866, 0.3353, 0.8269], ["O", 0.0105, 0.5139, 0.6404], ["O", 0.9686, 0.0413, 0.8096], ["O", 0.3009, 0.8118, 0.6739], ["Ta", 0.5346, 0.1629, 0.9204], ["O", 0.6052, 0.8243, 0.6395], ["O", 0.219, 0.2327, 0.6011], ["Al", 0.134, 0.6118, 0.5364], ["O", 0.1599, 0.0462, 0.5822], ["O", 0.7648, 0.0308, 0.8416], ["O", 0.9513, 0.3377, 0.6944], ["O", 0.9131, 0.1142, 0.6975], ["O", 0.6884, 0.6471, 0.9874], ["O", 0.4415, 0.6756, 0.6373], ["O", 0.8883, 0.2573, 0.7735], ["O", 0.5954, 0.0903, 0.7016], ["O", 0.4386, 0.7388, 0.5594], ["O", 0.0551, 0.1539, 0.8807], ["Ta", 0.4849, 0.8767, 0.9132], ["O", 0.8026, 0.8431, 0.5105], ["O", 0.8418, 0.9535, 0.9491], ["O", 0.7095, 0.4058, 0.5631], ["O", 0.7728, 0.8375, 0.5913], ["O", 0.3819, 0.5546, 0.5314], ["Ta", 0.8191, 0.935, 0.5509], ["Ta", 0.7919, 0.8461, 0.7154], ["Ta", 0.8225, 0.4417, 0.5324], ["Ta", 0.2311, 0.2092, 0.7409], ["O", 0.1722, 0.15, 0.8018], ["Ta", 0.6499, 0.4749, 0.6928], ["O", 0.5503, 0.4546, 0.5188], ["O", 0.0669, 0.5875, 0.4931], ["O", 0.8455, 0.1261, 0.9054], ["O", 0.7631, 0.2616, 0.8345], ["Al", 0.5302, 0.8289, 0.8138], ["O", 0.1132, 0.9136, 0.7996], ["O", 0.2282, 0.1025, 0.947], ["O", 0.8862, 0.375, 0.9741], ["O", 0.4582, 0.8254, 0.8584], ["O", 0.367, 0.8412, 0.4848], ["O", 0.567, 0.2278, 0.546], ["O", 0.684, 0.0182, 0.5544], ["O", 0.226, 0.5189, 0.7772], ["Ta", 0.0975, 0.6136, 0.9385], ["O", 0.6347, 0.3257, 0.6977], ["Al", 0.5318, 0.5696, 0.6337], ["O", 0.1606, 0.6959, 0.8975], ["Al", 0.4163, 0.4979, 0.8651], ["Al", 0.3456, 0.3074, 0.8743], ["O", 0.6447, 0.8906, 0.7126], ["O", 0.2994, 0.9034, 0.5587], ["O", 0.2735, 0.5983, 0.6987], ["O", 0.8206, 0.8607, 0.889], ["O", 0.0087, 0.2175, 0.5621], ["Al", 0.1109, 0.7269, 0.6209], ["O", 0.8009, 0.7396, 0.7522], ["O", 0.9433, 0.8877, 0.714], ["O", 0.4013, 0.3736, 0.9855], ["Ta", 0.971, 0.2292, 0.7311], ["Ta", 0.5224, 0.6017, 0.5434], ["O", 0.4522, 0.0219, 0.9164], ["Al", 0.9465, 0.2135, 0.9065], ["O", 0.8817, 0.4169, 0.4777], ["O", 0.037, 0.2353, 0.9469], ["Ta", 0.5918, 0.2259, 0.6581], ["Al", 0.8413, 0.9836, 0.8034], ["O", 0.636, 0.1249, 0.8799], ["O", 0.2475, 0.7622, 0.8233], ["O", 0.2975, 0.8712, 0.7525], ["Ta", 0.5519, 0.5746, 0.7901], ["O", 0.8465, 0.0981, 0.5903], ["Ta", 0.7335, 0.7175, 0.621], ["Al", 0.0918, 0.0467, 0.7852], ["O", 0.6456, 0.5301, 0.7433], ["O", 0.6354, 0.1289, 0.7869], ["Al", 0.3338, 0.7941, 0.5326]]}, "definitions": "The barrier for holes is the channel's valence edge less the insulator's, and that for electrons is the insulator's conduction edge less the channel's. By our own rule, the glass's valence edge passes over one filled level for every 20 anions, which in oxides usually puts it 0.2 to 0.7 eV under the highest, and with nitrogen can put it further. Its conduction edge passes over up to as many empty levels that are spread over fewer than ten atoms.", "notes_on_the_results": {"caveats": ["The channel has next to no gap in this calculation, and any that the real one has would lower the barrier for electrons."]}, "run_times": ["r²SCAN and HSE06 on the channel's crystal in our DFT code (8 atoms): 296 s on 16 vCPUs (Intel Xeon).", "melt, quench and vibrations of the glass with PET-MAD, 6 runs (108 atoms): 1,697 to 1,790 s each on 4 vCPUs (AMD EPYC).", "r²SCAN relaxation of the glass in our DFT code, 6 runs (108 atoms): 125 to 575 s each on 16 vCPUs (AMD EPYC).", "levels of the glass in our DFT code, once with HSE06 and twice with dielectric-dependent PBE0, 6 runs (108 atoms): 189 to 618 s each on 16 vCPUs (AMD EPYC, Intel Xeon).", "melt and quench of the insulator on the channel with PET-MAD, 10 runs (274 atoms): 667 to 1,857 s each on 16 vCPUs (AMD EPYC, Intel Xeon).", "r²SCAN relaxation of the stack in our DFT code, 10 runs (274 atoms): 377 to 624 s each on 16 vCPUs (AMD EPYC, Intel Xeon)."]}